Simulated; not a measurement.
{"formula": "Na2SiO2(OH)2·4H2O", "space_group": "P-1", "property": "point defect", "of": {"defect": "Mg on Na's site", "site": ["Na", "2i", 0.129, 0.3133, 0.1612]}, "method": {"name": "HSE06 supercell at one k-point, with the atoms held where r²SCAN+rVV10 left them after a search in PBEsol, and corrected for its size", "program": "VASP 6.6.1, with our DFT code for the band gap and the permittivities, and pydefect 0.10.1 for the correction"}, "notes": ["Charges from +1 to −1 were calculated, in a supercell of 126 atoms whose images lie 9.5 Å apart. There, at one mean-value k-point, away from Γ, VASP relaxed 13 defect structures with PBEsol, and then, with r²SCAN+rVV10, the best at each charge that the defect held. A relaxation stops, often at its first step in the second functional, once it is predicted to gain under 4 meV more in the first or 8 meV in the second, and that gain is counted. One that runs out of steps may have up to 50 meV left. The size correction (after Kumagai and Oba) uses a static permittivity of 4.3 to 5.3 by axis. Of two sites it is on the one that is lowest at a charge of +1, by 0.19 eV in PBEsol. Its other charges were started only there, and on another site its levels may differ.", "Only the nearest neighbours are listed, so longer bonds may be left out.", "The remaining notes are on the crystal's structure and ground state.", "The gap in r²SCAN+rVV10 is typically 20 to 30% too narrow, by our tests."], "caution": "Some of these results are doubtful; see the notes after them.", "values": {"host_band_gap_eV": 6.41, "stable_charges": [1, 0], "further_charges_may_be_stable": true, "transition_levels": [{"charges": "+1/0", "above_valence_band_eV": null, "below_conduction_band_eV": null}]}, "structure": {"cell": {"a": 6.593, "b": 7.843, "c": 8.425, "alpha": 108.71, "beta": 98.05, "gamma": 105.1}, "sites": [["Na", "2i", 0.129, 0.3133, 0.1612], ["Na", "2i", 0.3168, 0.5429, 0.6502], ["H", "2i", 0.0062, 0.8437, 0.2143], ["H", "2i", 0.0703, 0.7697, 0.5797], ["H", "2i", 0.1395, 0.1671, 0.4131], ["H", "2i", 0.1533, 0.469, 0.8915], ["H", "2i", 0.2488, 0.1908, 0.8454], ["H", "2i", 0.2821, 0.9181, 0.4399], ["H", "2i", 0.2912, 0.6869, 0.9879], ["H", "2i", 0.3846, 0.6795, 0.4051], ["H", "2i", 0.422, 0.139, 0.0422], ["H", "2i", 0.4586, 0.68, 0.2385], ["Si", "2i", 0.4699, 0.0359, 0.2667], ["O", "2i", 0.0868, 0.2745, 0.4215], ["O", "2i", 0.1286, 0.2398, 0.8729], ["O", "2i", 0.1722, 0.5959, 0.8868], ["O", "2i", 0.2598, 0.9761, 0.3511], ["O", "2i", 0.3254, 0.8167, 0.5766], ["O", "2i", 0.3847, 0.1541, 0.1551], ["O", "2i", 0.4198, 0.5964, 0.3032], ["O", "2i", 0.4876, 0.1483, 0.857]], "relaxed_in": "r²SCAN+rVV10", "starting_structure": "a calculated one from the Materials Project"}, "ground_state": {"method": "r²SCAN+rVV10", "program": "our DFT code", "energy_above_hull_meV_per_atom": 3, "magnetic_order": "none"}, "notes_on_the_results": {"notes": ["VASP then ran HSE06 on three of the defect's structures and on the perfect cell, with the atoms held. Those are the states that were stable in r²SCAN or might become so, and the hybrid hasn't tested any other charge. The valence-band top is the perfect cell's highest level, moved by r²SCAN's step from its k-point to the true top, and the gap of 6.4 eV is HSE06's by our DFT code.", "As the Fermi level rises through the gap, the defect's charge goes from +1 to 0. (+1/0) isn't settled: at a charge of 0, no state was found that holds its electron, but with a calculated band mass of 0.52 free-electron masses that would be bound too tightly for a hydrogen-like model. It isn't known whether the defect can turn negative.", "Counting from the valence-band top, the study from r²SCAN+rVV10's energies, in the same gap, has (+1/0) not settled.", "At a charge of +1, it has 5 O at 2.03 to 2.12 Å and 2 H at 2.55 to 2.60 Å, where Na had 5 O at 2.30 to 2.35 Å and 2 H at 2.72 to 2.76 Å.", "In HSE06 some of the charge is in a band at a charge of 0, so that state is left out.", "At a charge of +1, HSE06 leaves a force of 0.9 eV/Å, net of any in the perfect cell, on an atom, so that state might gain up to some tenths of an eV by relaxing.", "At a charge of −1 the extra electrons spread widely from each of the search's usual starting structures that settled in PBEsol, whose conduction band lies too low. So four distorted starting structures were relaxed again at a k-point where that band lies 0.70 eV higher. The lowest structure that kept those electrons localised was relaxed in r²SCAN+rVV10 at the usual k-point, and kept them there too.", "These further numbers aren't settled. A state at a charge of 0 isn't counted, since some of the charge is in a band. If it is counted, then by HSE06's own states, at +1, 0 and −1, (+1/0) lies 0.11 eV inside the conduction band. The energy of so spread an electron depends on the cell. At its one k-point, the perfect crystal's lowest empty level lies 0.45 eV above the conduction-band bottom, and the electron gains up to 0.11 eV by exchange with itself.", "HSE06 often makes so wide a gap too narrow, by a few tenths of an eV or, in the widest, by over 2 eV, so levels may lie further from one edge or both than is given, and one just inside the true gap may be missed."], "on_the_method": {"known_error": "Twenty donors' levels were 0.13 eV from measured ones on average, but the eight deeper than 0.1 eV were 0.3 off and the worst 1.2."}}, "run_times": {"this_property": ["Our DFT code, r²SCAN single point, 2 runs (42 atoms): 7 s (36 k-points) and 17 s (120 k-points) on 16 vCPUs (AMD EPYC).", "Our DFT code, r²SCAN single point with band energies, 2 runs (42 atoms, 36 k-points): 11 s (bands at 30 k-points) and 21 s (bands at 145 k-points) on 16 vCPUs (AMD EPYC).", "Our DFT code, HSE06 single point with band energies (42 atoms, 18 k-points, bands at 1 k-point): 1.7 min on 16 vCPUs (AMD EPYC).", "Our DFT code, r²SCAN single point with band energies (42 atoms, 60 k-points, bands at 4 k-points): 26 s on 16 vCPUs (AMD EPYC).", "Our DFT code, r²SCAN DFPT Γ-point phonons, permittivity and Born charges with their ground state (42 atoms, 36 k-points, further k-points of its own for the field's response): 87 s on 16 vCPUs (AMD EPYC).", "pydefect, finite-size charge corrections, 15 runs: 2 to 4 s each on 4 vCPUs, summing to 41 s.", "Its runs, timed or not, include those on the perfect crystal, and the semilocal search for the defect's structures."]}}